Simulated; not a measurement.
{"formula": "ZnVSF5", "space_group": "P-1", "property": "surface energy and work function", "of": {"face": "(0 1 0)", "terminations": ["2 F (out of 3 F), with V at 1.08 Å beneath it as cut", "F (out of 3 F), with S at 1.24 Å beneath it as cut"]}, "method": {"name": "r²SCAN on a slab", "program": "dft", "known_error": "In our r²SCAN tests on four faces of Fe and Ni, work functions were 0.25 to 1.0 eV too low, and Fe's mean surface energy matched measurement; other magnets' are untested."}, "notes": ["The slab was started in the crystal's magnetic order, and no other was tried at the face.", "The surface stress is rough: in our test on one face of a metal, it went from 0.8 to 1.9 N/m with the mesh and the thickness.", "The moments are sizes, for each element's outermost atoms, however deep those lie. Each is within a sphere whose radius is about 0.4 of its atom's shortest bond, so a change in that bond at the face changes the value by that alone.", "The cut shares one plane's atoms unevenly between the two sides, and a face that ends in a whole plane can have very different values.", "The cut breaks 2.8 V–F (1.87 to 1.93 Å) and 2.8 Zn–F (2.01 to 2.02 Å) bonds per nm², for the two new faces together.", "The slab's two sides differ, so its energy and stress are their means, and any pair of numbers is in the order of the terminations.", "The slab's atoms weren't shaken in DFT, so any distortion that orders the orbitals at the face may have been missed. In our tests with a U on six faces whose ions have a choice of orbitals, shaking lowered two surface energies, by 12 and 23%.", "The slab is bare and stoichiometric. A learned potential (PET-OMat) chose its cut and starting positions, from which r²SCAN relaxed it, with its middle held. A reconstruction may have been missed, and no other thickness was tried.", "The remaining notes are on the crystal's structure and ground state.", "Without a U, r²SCAN can turn an insulating oxide or halide with moments into a metal.", "r²SCAN can give a metal moments that are too large, or that the real one lacks, and can choose the wrong order."], "caution": "Some of these results are doubtful; see the notes after them.", "structure": {"cell": {"a": 6.185, "b": 6.205, "c": 8.922, "alpha": 91.56, "beta": 103.08, "gamma": 108.74}, "sites": [["Zn", "2i", 0.1005, 0.5239, 0.2282], ["V", "1a", 0, 0, 0], ["V", "1e", 0.5, 0.5, 0], ["S", "2i", 0.1544, 0.6029, 0.4878], ["F", "2i", -0.0356, 0.8126, 0.8228], ["F", "2i", 0.243, 0.5607, 0.8774], ["F", "2i", 0.1292, 0.8132, 0.1248], ["F", "2i", 0.3099, 0.182, -0.015], ["F", "2i", 0.4099, 0.5599, 0.179]], "relaxed_in": "r²SCAN", "starting_structure": "a calculated one from the Alexandria database", "slab": {"atoms": 64, "thickness_A": 11.7, "surface_cell": {"a": 9.64, "b": 11.95, "gamma": 111.0}}}, "values": {"mean_surface_energy_J_per_m2": 0.3, "work_function_eV": [6.28, 5.75], "mean_tensile_surface_stress_averaged_over_directions_N_per_m": 0.5, "outer_atoms_move_out_from_slab_middle_A": [{"F": {"least": -0.24, "greatest": 0.33}}, {"F": {"least": -0.62, "greatest": -0.04}}], "moment_within_spheres_of_topmost_atoms_μB": [{"V": 0.73}, {"V": {"least": 1.06, "greatest": 1.41}}], "their_moment_within_spheres_in_the_crystal_μB": [{"V": 1.15}, {"V": 1.18}]}, "ground_state": {"method": "r²SCAN", "program": "dft", "energy_above_hull_meV_per_atom": 110, "magnetic_order": "antiferromagnetic", "kind_of_order_is_decided_in_this_method": false}, "notes_on_the_results": {"notes": ["Relaxing forms new V–F bonds of 1.89 Å in place of severed ones.", "It moves F atoms by up to 1.7 Å, so the values are of a face that has rearranged, and may no longer end as it was cut.", "The slab has a gap of 0.13 eV, at whose middle the Fermi level is taken.", "The atoms of so soft a crystal can stay where the learned potential left them, with forces under the limit, so the outer atoms' moves are unsure.", "In r²SCAN+U (U = 1 eV on V) the crystal has a gap of 0.47 eV. Here it's relaxed and cut without the U, which our slabs keep only for closed shells, or for magnets with a clear gap. The slab's d or f electrons may still have settled in other orbitals than the crystal's, which isn't checked directly.", "Another cut of this face gives 0.33 J/m², as the mean of its two sides.", "Another cut of this face gives 0.28 J/m², as the mean of its two sides.", "Another cut of this face gives 0.41 J/m².", "The remaining notes are on the crystal's structure and ground state.", "The crystal's relaxation moved far from the starting structure.", "The magnetic order is undecided, since the lowest states are too close to rank with confidence."]}, "run_times": {"this_property": ["The learned potential PET-OMat, first guess at the structure, which DFT may not use (32 atoms): 11 s on 4 vCPUs (AMD EPYC).", "The learned potential PET-OMat, screening and relaxations of candidate slabs, 4 runs: from 3.5 min (at most 96 atoms, 1 face) to 13 min (at most 96 atoms, 13 faces) on 16 vCPUs (AMD EPYC), summing to 29 min.", "r²SCAN relaxation in a fixed cell, 9 runs (64 atoms, spin-polarised, cell with vacuum): from 7.2 min (16 k-points, 8 steps) to 13 min (16 k-points, 13 steps) on 16 vCPUs (AMD EPYC), summing to 93 min.", "r²SCAN single point, 12 runs (spin-polarised): from 4.6 min (32 atoms, 360 k-points) to 11 min (64 atoms, 48 k-points, cell with vacuum) on 16 vCPUs (AMD EPYC), summing to 94 min.", "r²SCAN single point with band energies, 4 runs (64 atoms, 30 k-points, bands at 14 k-points, spin-polarised, cell with vacuum): 8.8 to 11 min each on 16 vCPUs (AMD EPYC), summing to 39 min.", "Together these used 68 vCPU-hours.", "These runs were for 9 cuts of its faces together."]}}